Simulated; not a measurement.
{"material": "amorphous Si₉Se₉₁", "nominal_atomic_percent": {"Se": 91.0, "Si": 9.0}, "how_its_cells_were_made": "A learned potential (a NEP) cooled 6 melts of about 100 atoms (starting temperature 1200 K) at 0.7 K/ps, under 0.3 GPa, and another, PET-MAD, annealed them. VASP, in r²SCAN+rVV10 without spin, then relaxed each glass's atoms and volume at 0 K. The melts were cooled under a load, which was chosen to bring six trial glasses near their measured densities. So fast a quench leaves more disorder than a real glass has, and the composition may really crystallise or unmix.", "cell": "Number 2 of 6. One cell's values scatter about the glass's.", "atoms_in_the_cell": {"Se": 91, "Si": 9}, "structure": {"method": "A learned potential's quench, last relaxed in r²SCAN+rVV10 by our DFT code.", "cubic_cell_side_angstrom": 14.414, "positions_angstrom": {"Se": [[0.27, 11.72, 1.62], [5.91, 8.43, 4.4], [0.63, 4.01, 4.43], [6.74, 2.98, 13.34], [10.16, 1.66, 2.97], [9.22, 6.83, 6.55], [5.57, 13.86, 4.11], [11.59, 6.4, 3.45], [7.87, 6.83, 14.23], [12.25, 4.53, 2.23], [7.29, 12.17, 12.77], [8.07, 8.7, 10.96], [10.58, 0.39, 9.4], [4.15, 5.03, 3.11], [12.65, 12.67, 11.23], [11.55, 9.54, 2.93], [7.21, 2.13, 9.13], [8.85, 14.25, 3.87], [3.43, 13.49, 5.1], [4.2, 0.9, 11.65], [5.22, 10.56, 7.51], [11.63, 11.84, 3.6], [2.29, 11.13, 0.41], [11.86, 0.31, 6.34], [8.79, 7.41, 1.96], [8.1, 2.53, 0.87], [13.41, 8.57, 0.21], [11.41, 10.86, 10.45], [1.94, 12.9, 10.28], [7.69, 4.54, 3.78], [8.88, 10.57, 5.83], [13.52, 5.12, 0.33], [1.74, 7.49, 3.95], [4.23, 9.7, 5.6], [7.58, 5.2, 6.03], [4.2, 3.75, 9.56], [13.12, 2.06, 12.11], [8.8, 1.17, 7.84], [3.24, 2.72, 12.8], [4.91, 14.03, 8.49], [0.71, 12.67, 7.11], [3.15, 5.57, 6.71], [6.4, 10.25, 13.88], [11.21, 6.29, 9.9], [5.53, 6.09, 11.99], [11.53, 3.91, 9.67], [10.11, 3.03, 14.08], [9.65, 3.3, 4.49], [1.71, 1.95, 3.89], [4.11, 11.98, 1.54], [1.43, 4.78, 0.59], [0.6, 2.92, 10.96], [12.27, 8.18, 6.59], [0.63, 5.14, 11.72], [11.65, 6.9, 12.08], [7.89, 4.49, 9.37], [4.71, 3.2, 0.2], [7.95, 13.73, 14.38], [4.96, 8.67, 2.26], [2.09, 1.81, 7.61], [0.09, 0.92, 2.65], [0.31, 11.43, 10.97], [13.83, 8.03, 12.41], [5.6, 7.33, 8.72], [11.72, 11.04, 8.14], [12.3, 2.62, 6.17], [13.28, 3.34, 8.19], [13.9, 13.88, 5.51], [2.41, 7.18, 9.34], [8.17, 11.0, 2.47], [4.8, 14.01, 0.52], [12.79, 6.11, 5.55], [6.36, 12.63, 7.26], [14.22, 0.39, 13.34], [9.64, 11.98, 7.53], [9.29, 2.58, 11.96], [4.33, 9.65, 11.61], [9.43, 0.22, 11.38], [0.94, 10.58, 6.03], [1.17, 1.39, 0.53], [2.68, 9.45, 9.86], [3.12, 13.37, 12.36], [13.24, 10.99, 0.01], [2.49, 6.89, 0.25], [5.07, 2.4, 5.89], [14.38, 8.89, 7.35], [0.23, 6.42, 9.76], [10.09, 9.83, 13.81], [10.3, 13.44, 0.48], [5.04, 1.01, 2.45], [7.89, 8.76, 7.01]], "Si": [[8.12, 8.88, 13.23], [3.85, 0.63, 6.72], [5.83, 5.33, 9.84], [2.42, 5.39, 4.55], [3.34, 7.05, 2.37], [3.67, 3.46, 7.34], [5.85, 8.07, 10.88], [9.66, 9.49, 1.62], [9.76, 12.63, 2.54]]}}, "density": {"method": "The volume that VASP's r²SCAN+rVV10 gave after the learned potential's quench.", "known_error": "It was about 4% under the measured density in 32 chalcogenide glasses and films.", "g_per_cm3": 4.13}, "thermal_conductivity": {"method": "Calculated by the harmonic theory of Allen and Feldman, in r²SCAN+rVV10 without spin, by our plane-wave PAW DFT code. That relaxed the cell's atoms again at its volume, to 0.003 eV/Å, and found its force constants by perturbation theory, at 300 eV and Γ. They were interpolated to 4×4×4 wavevectors, with the long-ranged forces of the Born charges. A mode's diffusivity sums its couplings to the others by the heat flux, and we gave that sum's delta function a Gaussian's standard deviation of 0.36 meV, which is four spacings of the lower half of the modes. The modes have Bose–Einstein statistics, and the structure is frozen at every temperature. Anharmonicity, the long free paths of sound waves, any electrons' heat and a film's interfaces are left out.", "known_error": "It usually reads low, and it failed its check on changes. For about 35 chalcogenide glasses and films at room temperature, it gave a median of about 0.75 of the measured value, and 0.6 to 1.15 for eight in ten. Most bulk selenides read about 0.7, as did Ge₂Sb₂Te₅, the best-measured film, while one laboratory's films and two Te-rich glasses mostly read high. It followed the changes among bulk Ge–Ga–Se glasses, but among like tellurides it did worse than assuming none. Other temperatures are unchecked, and many such glasses soften or crystallise below 600 K.", "at_300_k_w_per_m_k": 0.146, "along_x_y_and_z_at_300_k_w_per_m_k": [0.127, 0.163, 0.148], "by_temperature_w_per_m_k": {"100 K": 0.134, "150 K": 0.141, "200 K": 0.144, "250 K": 0.145, "300 K": 0.146, "400 K": 0.147, "500 K": 0.147, "600 K": 0.147}}, "dielectric_response": {"method": "Perturbation theory in r²SCAN+rVV10 by our DFT code, on one shifted k-point, with the ions' part from the harmonic modes at Γ. One soft mode can dominate that part in a cell.", "known_error": "These weren't checked against measurements, and defect levels in a quenched cell's gap can inflate them. In 99 chalcogenide cells the electronic constant was a median 6% above that of a method in VASP, and the static one 9%.", "electronic_dielectric_constant": 7.47, "static_dielectric_constant": 9.28, "mean_born_charges_e": {"Se": -0.23, "Si": 2.33}}, "run_times": ["r²SCAN+rVV10 relaxation, perturbation theory with a field and Allen–Feldman sums in our DFT code (100 atoms): 1,082 s on 16 vCPUs (AMD EPYC)."]}